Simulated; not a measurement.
{"formula": "C15H13NO3", "space_group": "P-1", "property": "relaxed structure and formation energy", "method": {"name": "r²SCAN+rVV10", "program": "dft", "known_error": "On molecular and organic crystals with hydrogen in our tests, none with a Hubbard U, it put 14 formation energies 0.1 eV per atom below their measured enthalpies, and made volumes 5% too small, on average. Its competing phases and elements may have used any of our builds. Put on one zero, their energies agreed within 0.13 meV per atom in nine of ten, but about one magnetic run in fifty ended in another state."}, "notes": ["The hull is built from a list of measured and predicted phases of these elements, in the same method. Most of those were relaxed by a learned potential and then loosely by DFT, which in a few left the potential's cell as it was.", "The formation energy leaves out zero-point energy, which matters with so much hydrogen.", "The cohesive energy is relative to free atoms, and not to free molecules.", "An organic compound can lie far above the hull and still keep, since its bonds change only over high barriers.", "The groups are judged by their atoms' distances, and leave out bonds to metals.", "A label such as C1 counts that element's sites, in the structure's order.", "The formation energy is relative to graphite, H₂ molecules, O₂ molecules and N₂ molecules.", "Our list of phases has no other structure of this formula, so none was compared.", "In a crystal of molecules, the gap in r²SCAN+rVV10 was typically 35 to 45% narrower than by G₀W₀ in our tests."], "values": {"formation_energy_eV_per_atom": -0.097, "energy_above_hull_meV_per_atom": 291, "cohesive_energy_eV_per_atom": 5.08, "band_gap_eV": 2.36, "gap_is_direct": false, "least_direct_gap_eV": 2.39, "density_g_per_cm3": 1.47, "volume_Å3_per_atom": 9.03, "magnetic_order": "none", "covalent_groups_of_non_metals_per_formula_unit": {"C15H13NO3": 1}, "dimensions_of_bonding": 0, "is_polar": false, "nearest_neighbours_Å": {"C–H": 1.08, "O–N": 1.22, "C–O": 1.38, "C–C": 1.39}, "neighbours": {"C1, C2, C3, C6, C7, C8, C9, C12 and C13": "1 H at 1.08 to 1.09 Å and 2 C at 1.39 to 1.40 Å (C–C–C 120 to 121°)", "C4": "1 H at 1.09 Å, 1 N at 1.50 Å and 2 C at 1.52 and 1.54 Å", "C5 and C14": "3 C at 1.39 to 1.50 Å", "C10": "2 H at 1.09 Å (107° apart) and 2 C at 1.50 and 1.52 Å (C–C–C 111°)", "C11": "1 H at 1.10 Å, 1 O at 1.43 Å and 2 C at 1.50 and 1.54 Å", "C15": "1 O at 1.38 Å and 2 C at 1.39 and 1.40 Å", "H1, H2, H3, H4, H5, H6, H7, H8, H9, H10, H11, H12 and H13": "1 C at 1.08 to 1.10 Å", "O1 and O2": "1 N at 1.22 Å", "O3": "2 C at 1.38 and 1.43 Å (114° apart)", "N": "2 O at 1.22 Å (124° apart) and 1 C at 1.50 Å"}, "lowest_mixture_of_other_formulas": [{"formula": "C", "share_of_atoms": 0.438}, {"formula": "NH3·H2O", "space_group": "Pbca", "share_of_atoms": 0.219, "formation_energy_eV_per_atom": -0.675}, {"formula": "H2O", "space_group": "R-3", "share_of_atoms": 0.188, "formation_energy_eV_per_atom": -1.067, "structure_is_from": "the Materials Project"}, {"formula": "CH4", "space_group": "I-43m", "share_of_atoms": 0.156, "formation_energy_eV_per_atom": -0.258, "structure_is_from": "the Materials Project"}], "energy_above_that_mixture_meV_per_atom": 291}, "structure": {"cell": {"a": 5.281, "b": 9.723, "c": 12.07, "alpha": 71.16, "beta": 81.53, "gamma": 82.31}, "sites": [["C", "2i", 0.0213, 0.182, 0.3096], ["C", "2i", 0.011, 0.0073, 0.2071], ["C", "2i", 0.1294, 0.1173, 0.224], ["C", "2i", 0.1673, 0.3098, 0.6915], ["C", "2i", 0.2175, 0.0379, 0.7243], ["C", "2i", 0.2092, 0.8605, 0.6237], ["C", "2i", 0.2432, 0.6753, 0.019], ["C", "2i", 0.2644, 0.5327, 0.0946], ["C", "2i", 0.3281, 0.9699, 0.6411], ["C", "2i", 0.312, 0.4364, 0.6879], ["C", "2i", 0.3378, 0.1649, 0.7324], ["C", "2i", 0.3673, 0.782, 0.0371], ["C", "2i", 0.4129, 0.4976, 0.1873], ["C", "2i", 0.4633, 0.3967, 0.7915], ["C", "2i", 0.4894, 0.2541, 0.8676], ["H", "2i", -0.0154, 0.3039, 0.7474], ["H", "2i", 0.1164, 0.2646, 0.3257], ["H", "2i", 0.0959, 0.9566, 0.1407], ["H", "2i", 0.1311, 0.7042, 0.9451], ["H", "2i", 0.178, 0.5328, 0.6857], ["H", "2i", 0.1707, 0.4487, 0.0796], ["H", "2i", 0.3076, 0.1516, 0.1709], ["H", "2i", 0.2951, 0.8079, 0.5587], ["H", "2i", 0.3521, 0.8939, 0.9797], ["H", "2i", 0.4437, 0.4636, 0.6068], ["H", "2i", 0.4375, 0.3863, 0.2452], ["H", "2i", 0.5089, 0.0031, 0.5903], ["H", "2i", 0.5238, 0.1767, 0.6778], ["O", "2i", 0.1247, 0.6648, 0.4438], ["O", "2i", 0.2807, 0.3307, 0.493], ["O", "2i", 0.3768, 0.1432, 0.8518], ["N", "2i", 0.102, 0.3277, 0.5705]], "relaxed_in": "r²SCAN+rVV10", "before_relaxation": {"source": "a measured one from the Crystallography Open Database", "space_group": "P-1", "cell": {"a": 5.377, "b": 10.105, "c": 12.32, "alpha": 70.85, "beta": 82.89, "gamma": 84.87}, "sites": [["C", "2i", 0.0127, 0.1822, 0.3026], ["C", "2i", 0.0138, 0.011, 0.2099], ["C", "2i", 0.1212, 0.123, 0.2231], ["C", "2i", 0.1813, 0.302, 0.6852], ["C", "2i", 0.1994, 0.041, 0.7243], ["C", "2i", 0.1998, 0.8655, 0.6331], ["C", "2i", 0.2603, 0.6827, 0.0218], ["C", "2i", 0.2785, 0.5453, 0.0943], ["C", "2i", 0.3058, 0.9773, 0.6469], ["C", "2i", 0.3105, 0.4251, 0.687], ["C", "2i", 0.3176, 0.1669, 0.7315], ["C", "2i", 0.3802, 0.7845, 0.0429], ["C", "2i", 0.4179, 0.5123, 0.1865], ["C", "2i", 0.4594, 0.3863, 0.7899], ["C", "2i", 0.4835, 0.2505, 0.8627], ["H", "2i", 0.0266, 0.2982, 0.7371], ["H", "2i", 0.0866, 0.2567, 0.3125], ["H", "2i", 0.0882, 0.9706, 0.1552], ["H", "2i", 0.1668, 0.7058, 0.9588], ["H", "2i", 0.1873, 0.5002, 0.6903], ["H", "2i", 0.1968, 0.4759, 0.0805], ["H", "2i", 0.2674, 0.1577, 0.1778], ["H", "2i", 0.2752, 0.8236, 0.5795], ["H", "2i", 0.3699, 0.8766, 0.994], ["H", "2i", 0.422, 0.4586, 0.6166], ["H", "2i", 0.4308, 0.4197, 0.2344], ["H", "2i", 0.4538, 0.0101, 0.6022], ["H", "2i", 0.4802, 0.1732, 0.6849], ["O", "2i", 0.1208, 0.6744, 0.4385], ["O", "2i", 0.2555, 0.3352, 0.4887], ["O", "2i", 0.3704, 0.1417, 0.8462], ["N", "2i", 0.0993, 0.3227, 0.5693]]}}, "measured": ["Measured at an unlisted temperature: a = 5.377 Å, b = 10.105 Å, c = 12.320 Å, α = 70.85°, β = 82.89° and γ = 84.87° (Zhao et al., Acta Crystallographica E, 2012; COD 2235263). The relaxed volume is 7.8% smaller. In the measured cell, the relaxed fractional coordinates put every atom but H within 0.16 Å of its measured place, and every H within 0.35 Å. A measured place of H is often rough, above all where it was found with X-rays, which hardly see H and put it too near the atom that it is bonded to. One N atom's 2 nearest O in the measured crystal lie at a mean of 1.20 Å, and in the relaxed one the same atoms lie at a mean of 1.22 Å. Either the calculation or the measurement may be at fault, since published coordinates are often much less sure than the cell."], "notes_on_the_results": {"notes": ["DFT reaches this structure both by itself and after a learned potential has taken the relaxation's first steps. No distortion of lower symmetry was looked for, except any that an order of spins or orbitals brings, so the crystal may be unstable against one.", "Its volume ends 8% smaller than in the measured structure from which it began. The calculation leaves out thermal and zero-point expansion.", "The strongest bonds, judged by their lengths, form separate C₁₅H₁₃O₃N groups, and the shortest contact between those is H–H at 2.13 Å. Between atoms other than H it is O–O at 3.13 Å.", "No moments survive from a start with parallel spins.", "The band gap is indirect, from the zone-boundary point k = (0.5, 0, 0) to Γ. The least direct gap lies at the zone-boundary point k = (0.5, 0, 0). Here k is in the reciprocal axes of the conventional cell."]}, "run_times": {"relaxation_and_ground_state": ["The learned potential PET-MAD, first guess at the structure, which DFT may not use (64 atoms): 55 s on 4 vCPUs (AMD EPYC).", "r²SCAN+rVV10 single point, 2 runs (64 atoms, 16 k-points, spin-polarised): 19 s each on 16 vCPUs.", "r²SCAN+rVV10 relaxation, 5 runs (64 atoms): from 17 s (24 k-points, 2 steps) to 47 s (80 k-points, 2 steps) on 16 vCPUs (Intel Xeon), summing to 2.9 min.", "r²SCAN+rVV10 single point with band energies, 2 runs (64 atoms, 24 k-points): 18 s (bands at 44 k-points) and 37 s (bands at 81 k-points) on 16 vCPUs (Intel Xeon).", "Together these used 75 vCPU-minutes."]}}